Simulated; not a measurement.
{"formula": "Pd8ZnSe2", "space_group": "Cm", "property": "plasma frequency and Fermi velocity", "method": {"name": "r²SCAN", "program": "The DFT code and BoltzTraP2 26.3.1", "known_error": "In our tests on 28 metals, its plasma frequencies missed the measured ones by 13% in the median and were mostly too high, most of all in the magnets Fe and FeSn, at 1.7 and 2.6 times the measured."}, "notes": ["BoltzTraP2 interpolated the bands from 2747 irreducible k-points. The sums over the Fermi surface are at 300 K, without spin–orbit coupling. The plasma frequency is Drude's, unscreened. All electrons are taken to have one mean free path λ, which isn't calculated. Correlations that make electrons heavier are left out."], "structure": {"cell": {"a": 7.112, "b": 12.616, "c": 4.689, "beta": 125.09}, "sites": [["Pd", "2a", 0, 0, 0], ["Pd", "2a", 0.244, 0, 0.7281], ["Pd", "4b", 0.1144, 0.3865, 0.7743], ["Pd", "4b", 0.3936, 0.1961, 0.0682], ["Pd", "4b", 0.4034, 0.3367, 0.5446], ["Zn", "2a", 0.6372, 0, 0.3049], ["Se", "4b", 0.1928, 0.1613, 0.3738]], "relaxed_in": "r²SCAN", "starting_structure": "a calculated one from the Alexandria database"}, "values": {"plasma_frequency_eV": 2.72, "rms_fermi_velocity_1e5_m_per_s": 3.21, "resistivity_times_mean_free_path_1e-16_ohm_m2": 22.8, "lowest_plasma_frequency_eV": 2.35, "highest_plasma_frequency_eV": 3.22, "resistivity_times_mean_free_path_along_best_axis_1e-16_ohm_m2": 16.8, "resistivity_times_mean_free_path_along_worst_axis_1e-16_ohm_m2": 28.0}, "ground_state": {"method": "r²SCAN", "program": "dft", "energy_above_hull_meV_per_atom": 67, "magnetic_order": "none"}, "notes_on_the_results": {"notes": ["The plasma frequency is 3.22 eV at 4° from c, 2.51 along b and 2.35 at 4° from the normal to the bc plane, with a root mean square of 2.72. On their own k-mesh, these sums have 0.43 states per eV and atom at the Fermi level.", "The resistivity times λ is 16.8 × 10⁻¹⁶ Ω m² at 3° from c, 27.4 along b and 28.0 at 3° from the normal to the bc plane, with a harmonic mean of 22.8."]}, "run_times": {"this_property": ["r²SCAN single point with band energies, 9 runs (11 atoms, 288 k-points): from 14 s (bands at 139 k-points) to 2.2 min (bands at 915 k-points) on 16 vCPUs, summing to 8.2 min.", "BoltzTraP2, band interpolation and Boltzmann transport, 4 runs (11 atoms): from 6 s (6 bands, 139 irreducible k-points) to 71 s (7 bands, 2,747 irreducible k-points) on 4 vCPUs (AMD EPYC), summing to 93 s.", "Together these used 2.3 vCPU-hours."]}}